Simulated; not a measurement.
{"title": "SiH₂(g) + Cl* → SiH₂Cl*, at a surface Ge atom on Cl-covered Ge(110)", "sort": "insertion in a surface bond", "process": "epitaxy on Ge from the vapour, or its doping, pretreatment or contamination", "equation": "SiH₂(g) + Cl* → SiH₂Cl*", "surface": "Cl-covered Ge(110): unreconstructed. Each dangling bond bears Cl. That layer is crowded, so taking an atom from it also relieves strain. The site is a surface Ge atom. In the equation, * marks a group on the surface.", "molecules": ["silylene"], "series": [{"series": "insertion in a surface bond, as the reaction changes (crystal: Ge; face: (110); cover of the other sites: Cl; at a surface Ge atom)", "what_changes": "the reaction", "here": "SiH₂(g) + Cl* → SiH₂Cl*"}, {"series": "insertion in a surface bond, as the crystal changes (reaction: SiH₂(g) + Cl* → SiH₂Cl*; face: (110); cover of the other sites: Cl)", "what_changes": "the crystal", "here": "Ge, at a surface Ge atom"}, {"series": "insertion in a surface bond, as the face changes (reaction: SiH₂(g) + Cl* → SiH₂Cl*; crystal: Ge; cover of the other sites: Cl; at a surface Ge atom)", "what_changes": "the face", "here": "(110)"}], "method": {"slab": "The slab has 5 atomic layers, and was built at the bulk's r²SCAN+rVV10 lattice constants. Its lowest layer is held, as is the underside's ending of H. The top's reconstruction and cover were chosen, and weren't tested against others. For this record DFT relaxed all but the 24 held atoms of the slab's 84 (Ge₆₀H₁₂Cl₁₂), in a periodic cell of 12.00 by 11.31 Å at 90° (1.36 nm²) that is 27.5 Å high.", "dft": "Plane-wave PAW DFT in our DFT code, with a cutoff of 510 eV (around which the plane waves fade out), a 2×2 mesh of k-points shifted from Γ by 0.5 and 0.5 of a step, Gaussian smearing of 0.02 eV and a dipole correction. Each gas is one molecule in a box, at the same cutoff. Structures were converged on r²SCAN+rVV10's own forces, to 0.03 eV/Å unless a doubt says otherwise, by our optimiser, in which a learned potential only chooses the next point. Each energy is then a single point with a search for lower electronic states, magnetic ones included. The values in HSE06-D3(BJ), rev-vdW-DF2, RPBE and ωB97M-V are such single points on r²SCAN+rVV10's structures, and not those methods' own minima or saddles. RPBE has no dispersion term, so can put a state that dispersion binds, as it does a large adsorbed molecule, far too high.", "search": "Paths were searched with the potential PET-MAD (PET-MAD-S 1.6, learned from r²SCAN without spin), with D3(BJ) added. From 1 choice of reacting atoms it relaxed 112 poses with the bonds half made, tried to climb from 19 of them to saddles, and drove the bonds from 26 other starts, and found 1 path. One of the lowest paths was then tried in DFT. A path, or another reaction altogether, may exist.", "zero_point_terms": "They are harmonic, from the vibrations of 8 atoms at and around the reacting bonds, with all the others held. Each is for r²SCAN+rVV10's own states, and needn't suit a method whose value is between others. ", "warnings": "The optimiser's points go through the program's interface for dynamics, which can warn of a trajectory's energy whenever the search jumps to an unrelated structure. A real change of electronic state at a given structure shows against its single point, and is then listed as a doubt."}, "known_errors": ["This sort of step hasn't been checked against measurements. Where 17 of our saddles' energies from the gas were set against experiments, mostly for small molecules on silicon and metals, r²SCAN+rVV10 was off by 0.38 eV on average (70% of their mean size), and too low in 16. On the same structures the error was 0.30 eV (55%) in rev-vdW-DF2, 0.28 eV (51%) in RPBE.", "In 94 random steps of this kind, a second search with two to four times the tries found a path more than 0.1 eV lower, or one with no barrier, in 6, where barriers averaged 1.0 eV. Six slower ones hadn't ended, and neither search can find a mechanism that wasn't among its routes.", "On our structures, mostly of non-metals, VASP's single points repeated 133 of r²SCAN+rVV10's barriers to 0.008 eV on average (1% of their mean size), and 159 reaction energies to 0.012 eV (1%). A finer k-mesh moved such values by under 0.01 eV on average (under 1%), and by 0.17 eV at most.", "Energies are electronic ones, extrapolated to no smearing, with no zero-point, thermal or entropy terms and no spin–orbit coupling. They hold for this slab and coverage, and the slab's size wasn't varied for this case."], "doubts": ["Some of these results are doubtful; see the notes after them."], "reacting_bonds": {"where_the_product's_search_began": "the Si atom enters the Ge–Cl bond", "bonds_to_form": ["Si85–Ge8", "Si85–Cl83"], "bonds_to_break": ["Ge8–Cl83"]}, "outcome": "No path for this step was found, so the barrier is unknown. One search ended thus: “A fragment took another site first.” The product is the lowest that a separate search with the potential found, relaxed by DFT.", "values": [{"quantity": "barrier", "definition": "No path was found.", "eV": null}, {"quantity": "adsorption energy", "definition": "The energy of the adsorbed complex less that of the reactants apart. It's negative where the gas binds, before it reacts. Only places near the reacting sites were searched.", "eV": {"r²SCAN+rVV10": -0.53, "HSE06-D3(BJ)": -0.51, "rev-vdW-DF2": -0.61, "RPBE": -0.07}, "agreement": "The slab's 3 methods with dispersion agree on the sign, and span 0.10 eV, or 19% of r²SCAN+rVV10's value. RPBE, without dispersion, has the same sign as r²SCAN+rVV10.", "zero_point_term_to_add_eV": {"r²SCAN+rVV10": 0.08}}, {"quantity": "reaction energy", "definition": "The energy of the surface after the step less that of the reactants apart. It's negative where the step releases energy.", "eV": {"r²SCAN+rVV10": -3.46, "HSE06-D3(BJ)": -3.39, "rev-vdW-DF2": -3.32, "RPBE": -2.76, "ωB97M-V": -3.22}, "agreement": "The slab's 4 methods with dispersion agree on the sign, and span 0.24 eV, or 7% of r²SCAN+rVV10's value. RPBE, without dispersion, has the same sign as r²SCAN+rVV10.", "zero_point_term_to_add_eV": {"r²SCAN+rVV10": 0.19}}], "states": {"about": "All of these are r²SCAN+rVV10's, unless a key names another method. An atom's number is its place in the cell, and a bonded neighbour is any atom within about 1.3 times the sum of the covalent radii, which at a saddle can be a mere contact. Energies count from the surface before the step, with any arriving gas far away. Stiff vibrations are the harmonic ones above 1300 cm⁻¹, of the atoms around the reacting bonds alone. Bader's charges are left out where their basins were doubtful, and on a slab with covalent bonds between like atoms, where their signs can mislead. Löwdin's are on another scale, and are too positive by the electrons that their orbitals miss, as their mean shows. A slab's gap and edges are those of the whole thin slab at its k-points, surface states and underside included, so they aren't the material's own. Those points omit Γ, so they can overstate even the slab's gap, and serve only to compare states. Where a molecule has no bound empty level, its LUMO is a state of its box. The dipole is the whole cell's, and is positive where its positive end is on top.", "in_order": [{"state": "the surface before the step", "is": "a minimum", "lengths_Å": {"Ge8–Cl83": 2.14}, "bonded_neighbours_Å": {"Ge8": "Cl83 2.14, Ge5 2.41, Ge4 2.41, Ge20 2.43", "Cl83": "Ge8 2.14"}, "loewdin_charges_e": {"Ge8": 0.3, "Cl83": -0.18, "mean of all atoms": 0.03}, "gap_eV": {"r²SCAN+rVV10": 1.99, "HSE06-D3(BJ)": 2.4}, "band_edges_from_the_vacuum_eV": {"r²SCAN+rVV10": {"highest_filled": -6.7, "lowest_empty": -4.71}, "HSE06-D3(BJ)": {"highest_filled": -6.96, "lowest_empty": -4.56}}, "dipole_e_Å": -1.37}, {"state": "the arriving gas", "is": "a molecule of SiH₂", "stiff_vibrations_per_cm": [2040, 2044], "bonded_neighbours_Å": {"Si85": "H87 1.52, H86 1.52"}, "loewdin_charges_e": {"Si85": 0.29, "mean of all atoms": 0.05}, "homo_lumo_gap_eV": {"r²SCAN+rVV10": 2.58, "HSE06-D3(BJ)": 3.01}}, {"state": "the adsorbed complex", "is": "a minimum off the path, the lowest that was found with the gas whole, which may lie at another site", "energy_eV": -0.53, "lengths_Å": {"Si85–Cl84": 2.51, "Si85–Cl83": 3.51}, "stiff_vibrations_per_cm": [2009, 2050], "bonded_neighbours_Å": {"Cl83": "Ge8 2.15", "Cl84": "Ge4 2.20, Si85 2.51", "Si85": "H87 1.52, H86 1.52, Cl84 2.51"}, "loewdin_charges_e": {"Cl83": -0.15, "Cl84": -0.07, "Si85": 0.13, "mean of all atoms": 0.03}, "gap_eV": {"r²SCAN+rVV10": 0.57, "HSE06-D3(BJ)": 1.0}, "dipole_e_Å": -1.53, "other_bonds_since_the_reactants": "Cl84–Si85 formed"}, {"state": "the surface after the step", "is": "a minimum", "energy_eV": -3.46, "lengths_Å": {"Si85–Ge8": 2.46, "Si85–Cl83": 2.04, "Ge8–Cl83": 3.64}, "stiff_vibrations_per_cm": [2283, 2323], "bonded_neighbours_Å": {"Ge8": "Ge5 2.43, Ge4 2.44, Ge20 2.48, Si85 2.46", "Cl83": "Si85 2.04", "Si85": "H87 1.46, H86 1.47, Cl83 2.04, Ge8 2.46"}, "loewdin_charges_e": {"Ge8": -0.03, "Cl83": -0.2, "Si85": 0.7, "mean of all atoms": 0.03}, "gap_eV": {"r²SCAN+rVV10": 1.88, "HSE06-D3(BJ)": 2.29}, "band_edges_from_the_vacuum_eV": {"r²SCAN+rVV10": {"highest_filled": -6.5, "lowest_empty": -4.62}, "HSE06-D3(BJ)": {"highest_filled": -6.75, "lowest_empty": -4.46}}, "dipole_e_Å": -1.23}]}, "structures": {"about": "Positions in Å of the reacting groups and the atoms that hold them, with the vacuum along +z. The slab is periodic in its plane, so two bonded atoms may be printed a cell apart. The minima and saddles are r²SCAN+rVV10's.", "the surface before the step": "Ge4 2.00 4.28 15.14; Ge5 6.00 4.28 15.14; Ge8 4.00 5.62 15.14; Ge20 4.00 7.09 13.20; Cl83 4.00 6.48 17.10", "the surface after the step": "Ge4 2.08 4.31 15.08; Ge5 5.91 4.32 15.13; Ge8 3.99 5.78 15.44; Ge20 3.98 7.05 13.31; Cl83 3.03 5.06 18.88; Si85 4.23 6.33 17.82; H86 5.63 5.98 18.11; H87 3.88 7.70 18.20"}, "notes_on_the_results": {"doubts": ["One of the potential's lowest adsorbed complexes reacted as DFT relaxed it, by this step or another, so there may be a way with no barrier, or a deeper well before the saddle.", "The single point of the arriving gas has a force of 0.24 eV/Å, where the run that made its structure had 0.01."]}, "run_times": ["relaxations with the learned potential PET-MAD and D3(BJ) (84 atoms): 39 s on 8 vCPUs (AMD EPYC).", "search for the step's paths with the learned potential PET-MAD and D3(BJ), 2 runs (87 atoms): 5,070 to 6,265 s each on 16 vCPUs (AMD EPYC, Intel Xeon).", "r²SCAN+rVV10 relaxation in our DFT code, with the learned potential PET-MAD choosing the steps, 8 runs (84 to 87 atoms): 81 to 783 s each on 16 vCPUs (AMD EPYC, Intel Xeon, Intel Xeon 6975P-C).", "r²SCAN+rVV10 single point in our DFT code, with a search for lower electronic states, 10 runs (84 to 87 atoms): 143 to 763 s each on 16 vCPUs (AMD EPYC, Intel Xeon).", "r²SCAN+rVV10 relaxation of a molecule in our DFT code, with the learned potential PET-MAD choosing the steps (3 atoms): 16 s on 8 vCPUs (AMD EPYC).", "r²SCAN+rVV10 single point of a molecule in our DFT code, with a search for lower electronic states (3 atoms): 55 s on 8 vCPUs (AMD EPYC).", "r²SCAN+rVV10 search for saddles and their ends in our DFT code, with the learned potential PET-MAD choosing the steps, 2 runs (87 atoms): 4,987 to 8,022 s each on 16 vCPUs (Intel Xeon, Intel Xeon 6975P-C).", "search for the lowest product with the learned potential PET-MAD and D3(BJ) (87 atoms): 234 s on 16 vCPUs (AMD EPYC).", "rev-vdW-DF2 single point of a molecule in our DFT code, with a search for lower electronic states (3 atoms): 14 s on 8 vCPUs (AMD EPYC).", "RPBE single point of a molecule in our DFT code, with a search for lower electronic states (3 atoms): 8 s on 8 vCPUs (AMD EPYC).", "HSE06-D3(BJ) single point of a molecule in our DFT code, with a search for lower electronic states (3 atoms): 20 s on 8 vCPUs (AMD EPYC).", "ωB97M-V single point of a molecule in our DFT code, with a search for lower electronic states (3 atoms): 45 s on 8 vCPUs (AMD EPYC).", "rev-vdW-DF2 single point in our DFT code, with a search for lower electronic states, 4 runs (84 to 87 atoms): 91 to 158 s each on 16 vCPUs (AMD EPYC).", "RPBE single point in our DFT code, with a search for lower electronic states, 4 runs (84 to 87 atoms): 72 to 403 s each on 16 vCPUs (AMD EPYC, Intel Xeon).", "HSE06-D3(BJ) single point in our DFT code, with a search for lower electronic states (84 atoms): 20 s on one H200.", "ωB97M-V single point in our DFT code, with a search for lower electronic states (84 atoms): 62 s on one H200.", "HSE06-D3(BJ) single point in our DFT code, with a search for lower electronic states, 2 runs (87 atoms): 1,197 to 1,654 s each on 16 vCPUs (AMD EPYC 9755, Intel Xeon 6975P-C).", "ωB97M-V single point in our DFT code, with a search for lower electronic states (87 atoms): 8,903 s on 16 vCPUs (Intel Xeon Platinum 8259CL).", "r²SCAN+rVV10 force constants by finite differences in our DFT code, 4 runs (84 to 87 atoms): 500 to 1,049 s each on 16 vCPUs (AMD EPYC).", "r²SCAN+rVV10 force constants by finite differences in our DFT code (3 atoms): 43 s on 8 vCPUs (AMD EPYC).", "HSE06-D3(BJ) single point in our DFT code, with a search for lower electronic states (87 atoms): 30 s on one H100."]}